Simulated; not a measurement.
{"material": "amorphous SiO₂/largely crystalline HfO₂ with an oxide layer of 75% V and 25% Sn", "family": "dipole layers between amorphous silica and largely crystalline hafnia", "design": {"dopant": "Sn", "codopant": "V", "share": 75}, "added_cations_1e14_per_cm2": {"Sn": 1.81, "V": 5.44}, "method": "Learned potentials made this structure. NEP89 quenched the two films, and PET-MAD relaxed them, and then, with every mass set to 25 u, melted the middle of the stack at 5000 K, held it at 3200 K for 4.5 ps, cooled it to 1400 K in 9 ps and then to 100 K, and relaxed it. r²SCAN at 500 eV (PAW, Γ point, dipole correction) then relaxed it for up to 12 steps, towards 0.12 eV/Å. Atoms tagged 0 stayed where the potentials put them, and those tagged 2 moved as one body. The undoped stacks' and crystalline oxides' values were calculated beforehand in the DFT code, with the same PAW files. A threshold shift is the vacuum step of a blank, which is the same stack with a layer of HfO₂, less this stack's.", "check_against_measurements": "This method missed its check: for six elements, differences between mean shifts were 0.32 V off, where 0.25 was allowed and predicting no change gives 0.44. That supports a large change's direction, and not its size. The other quantities are unchecked. No measured shift was compared for Sn. No measured shift was compared for V.", "limits": "There is no silicon channel, gate metal or fixed charge, and the layer was put at the interface by hand. The potentials have no explicit long-range electrostatics. PET-MAD's energies favour large dipoles more than r²SCAN's do, so it probably exaggerates differences between layers. The slab's free faces can set its gap. The melt's height is fixed by an assumed volume for each oxide, which the added thickness mostly repeats.", "note": "This is one small glass. Its step scatters from glass to glass by 0.6 to 1.2 V, depending on the layer, so only the mean of many is a prediction. A state's shares are as the DFT code divides it among the atoms, and another division would give other shares.", "zero_of_the_shifts": "The blank only adds HfO₂ to HfO₂, which should shift nothing, yet its vacuum step lies 0.26 ± 0.05 V from that of the stack with no layer, for an unknown cause. So the zero of these shifts is unsure by about that much, and those from the blank were mostly more negative than the measured ones. This layer's mean shift is negative from the blank and positive from the stack with no layer, so the calculation doesn't show which way it moves a threshold.", "threshold_shift_of_all_cells_V": {"mean": -0.144, "standard_error": 0.078, "cells": 119, "mean_from_the_stack_with_no_layer": 0.134}, "r2SCAN": {"vacuum_step_hafnia_less_silica_eV": -1.421, "slab_gap_eV": 2.029, "highest_filled_state_shares": {"O": 0.97, "Si": 0.02, "Hf": 0.0, "V": 0.0, "Sn": 0.0}, "lowest_empty_state_shares": {"O": 0.23, "Si": 0.0, "Hf": 0.03, "V": 0.74, "Sn": 0.01}, "threshold_shift_V": -0.433, "largest_force_left_eV_per_angstrom": 0.288, "dopants": {"Sn": {"effective_coordination_number": 5.61, "oxygen_bond_angstrom": 2.088, "share_of_its_oxygens_on_Si": 0.23, "share_of_its_oxygens_on_Hf": 0.62}, "V": {"effective_coordination_number": 3.89, "oxygen_bond_angstrom": 1.739, "share_of_its_oxygens_on_Si": 0.1, "share_of_its_oxygens_on_Hf": 0.57}}, "Si_O_Si_bridges": 45, "oxygens_on_one_Si": 6, "O_O_bonds": 0}, "structure_from_the_learned_potentials": {"cell_angstrom": [10.5, 10.5, 30.0], "elements": "O O O O O O O O O O Si O O Si O Si O Si Si Si O O Si O Si Si O O O O O O O O O Si Si Si Si O O O O Si Si Si Si O O O O O O Si O Si Si Si O Si Si O O O Si O O O O O O O Hf O O Hf O O O Hf Hf O Hf O Hf Hf Hf Hf O Hf O O Hf O O O Hf Hf Hf O O O O O O O O O O O O Hf Hf O Hf Hf O O O Hf O O Hf O O O O O Hf O O O O O O Hf O O Hf O O O O Hf O V V O O V O O O V Sn O O O O O O O V O O O O Sn O V O", "tags": "000000101001100110010111001110000001011111110011010100101011101010111111111211222211112211212122112222211112221211221211111121212122122122112222111111111111111111111111111", "positions_angstrom": [[5.554, 1.892, 6.321], [6.562, 4.452, 5.813], [10.26, 9.547, 7.758], [0.335, 1.472, 8.877], [4.855, 10.169, 7.686], [3.696, 0.195, 5.345], [0.075, 7.155, 10.292], [0.95, 10.071, 5.432], [1.726, 8.76, 12.442], [6.982, 8.707, 7.786], [5.445, 3.518, 6.615], [8.676, 2.874, 16.706], [4.421, 1.054, 11.639], [2.313, 3.588, 6.249], [0.058, 5.784, 8.024], [3.638, 6.978, 9.654], [2.314, 6.01, 12.231], [0.138, 5.9, 6.41], [1.889, 1.726, 8.481], [6.712, 10.166, 14.036], [4.656, 7.613, 8.591], [2.197, 7.001, 8.907], [2.825, 7.573, 12.363], [6.761, 1.353, 10.84], [2.177, 0.62, 5.805], [10.296, 10.442, 9.087], [7.886, 3.374, 9.536], [1.89, 0.947, 11.985], [9.096, 2.108, 11.639], [8.821, 9.131, 5.728], [3.919, 3.954, 6.157], [5.776, 3.847, 8.205], [0.394, 7.495, 6.06], [2.238, 0.575, 7.413], [6.264, 9.827, 5.545], [5.732, 0.187, 11.249], [7.304, 8.705, 6.173], [3.062, 1.794, 11.277], [0.888, 6.143, 9.331], [9.824, 7.356, 12.902], [8.774, 0.537, 9.509], [6.398, 5.53, 10.306], [3.678, 7.873, 11.012], [2.61, 4.841, 11.114], [7.601, 5.665, 6.255], [6.919, 4.729, 9.009], [9.272, 1.239, 12.995], [3.683, 7.632, 13.73], [7.612, 5.646, 7.878], [3.799, 5.428, 10.152], [9.173, 5.46, 5.809], [10.22, 10.446, 12.759], [2.057, 3.175, 7.796], [10.387, 9.056, 6.216], [0.6, 9.792, 10.321], [5.102, 0.3, 6.201], [7.319, 6.158, 11.477], [5.566, 8.991, 8.551], [1.275, 4.806, 10.174], [1.015, 10.09, 11.875], [8.172, 1.906, 10.273], [7.103, 7.134, 5.718], [6.873, 6.287, 13.009], [1.957, 2.213, 5.383], [9.447, 6.941, 11.383], [1.336, 4.87, 5.899], [5.666, 9.601, 10.044], [8.812, 5.416, 11.414], [2.963, 3.374, 11.695], [7.982, 7.621, 11.002], [2.924, 1.665, 9.683], [7.926, 0.604, 13.561], [5.559, 0.751, 17.097], [0.821, 2.993, 16.6], [8.24, 4.397, 20.768], [1.287, 7.279, 23.123], [4.593, 1.091, 18.966], [10.079, 6.976, 19.128], [8.287, 5.914, 24.598], [10.037, 4.614, 24.227], [4.789, 2.03, 23.126], [4.789, 5.911, 24.595], [10.221, 0.624, 20.58], [1.257, 4.468, 20.503], [1.082, 3.179, 18.842], [6.575, 7.623, 16.713], [6.535, 9.863, 24.225], [6.54, 4.618, 24.226], [2.987, 9.447, 18.74], [8.324, 8.1, 19.368], [6.536, 8.39, 22.833], [4.927, 7.007, 20.974], [1.286, 2.028, 23.127], [1.408, 9.801, 20.671], [1.286, 8.719, 24.648], [8.285, 0.661, 24.602], [3.012, 5.517, 20.549], [1.331, 8.179, 19.449], [10.035, 9.865, 24.226], [3.038, 3.14, 22.841], [10.037, 3.14, 22.839], [8.284, 8.72, 24.645], [4.79, 3.47, 24.652], [5.954, 0.484, 15.19], [1.283, 6.943, 21.064], [4.755, 4.514, 20.562], [4.781, 1.939, 21.038], [4.784, 0.661, 24.598], [10.037, 8.39, 22.836], [3.037, 8.391, 22.836], [8.377, 8.658, 17.378], [8.286, 7.278, 23.12], [3.027, 0.564, 20.372], [0.602, 9.077, 17.743], [4.786, 7.279, 23.121], [3.038, 4.614, 24.228], [9.52, 9.435, 20.016], [1.288, 5.91, 24.596], [5.552, 9.268, 17.589], [6.522, 5.498, 20.511], [6.517, 6.897, 18.714], [9.999, 1.722, 18.894], [9.974, 5.514, 20.514], [1.376, 1.877, 20.915], [8.288, 3.471, 24.652], [6.741, 9.214, 19.976], [10.034, 5.862, 22.64], [5.026, 2.83, 17.358], [8.287, 2.028, 23.127], [4.535, 9.772, 20.814], [1.286, 3.468, 24.655], [3.029, 0.612, 22.641], [8.205, 6.906, 20.991], [3.037, 5.863, 22.641], [10.033, 0.612, 22.642], [4.778, 8.364, 19.411], [4.786, 8.719, 24.649], [6.534, 0.613, 22.641], [6.302, 0.578, 20.476], [3.075, 7.017, 19.198], [1.284, 0.66, 24.6], [6.539, 5.862, 22.638], [6.54, 3.141, 22.838], [3.035, 9.866, 24.226], [8.226, 1.567, 20.908], [9.813, 9.429, 16.558], [2.15, 10.467, 17.264], [0.813, 0.389, 16.2], [2.491, 5.589, 15.357], [3.326, 7.137, 15.389], [9.786, 4.193, 18.88], [3.534, 0.451, 16.499], [1.443, 5.132, 17.86], [9.833, 1.969, 16.003], [8.268, 2.867, 19.089], [7.103, 8.715, 14.746], [6.488, 3.863, 19.11], [2.526, 8.338, 16.127], [1.969, 1.205, 18.486], [3.172, 3.587, 19.045], [10.308, 5.514, 15.722], [8.919, 0.438, 16.219], [1.133, 4.807, 16.249], [9.864, 8.47, 15.256], [4.804, 6.887, 16.208], [5.981, 9.847, 12.623], [9.822, 2.171, 14.259], [8.35, 7.142, 14.179], [7.05, 1.244, 18.579], [4.793, 2.997, 19.02], [7.722, 6.34, 15.814]]}, "structure_after_r2SCAN": {"cell_angstrom": [10.5, 10.5, 30.0], "elements": "O O O O O O O O O O Si O O Si O Si O Si Si Si O O Si O Si Si O O O O O O O O O Si Si Si Si O O O O Si Si Si Si O O O O O O Si O Si Si Si O Si Si O O O Si O O O O O O O Hf O O Hf O O O Hf Hf O Hf O Hf Hf Hf Hf O Hf O O Hf O O O Hf Hf Hf O O O O O O O O O O O O Hf Hf O Hf Hf O O O Hf O O Hf O O O O O Hf O O O O O O Hf O O Hf O O O O Hf O V V O O V O O O V Sn O O O O O O O V O O O O Sn O V O", "tags": "000000101001100110010111001110000001011111110011010100101011101010111111111211222211112211212122112222211112221211221211111121212122122122112222111111111111111111111111111", "positions_angstrom": [[5.554, 1.892, 6.321], [6.562, 4.452, 5.813], [10.26, 9.547, 7.758], [0.335, 1.472, 8.877], [4.855, 10.169, 7.686], [3.696, 0.195, 5.345], [0.126, 7.149, 10.304], [0.95, 10.071, 5.432], [1.713, 8.799, 12.48], [6.982, 8.707, 7.786], [5.445, 3.518, 6.615], [8.455, 3.087, 16.586], [4.424, 1.099, 11.629], [2.313, 3.588, 6.249], [0.058, 5.784, 8.024], [3.627, 6.983, 9.636], [2.248, 6.039, 12.181], [0.138, 5.9, 6.41], [1.889, 1.726, 8.481], [6.652, 10.146, 13.968], [4.656, 7.613, 8.591], [2.211, 6.957, 8.854], [2.779, 7.593, 12.319], [6.744, 1.35, 10.783], [2.177, 0.62, 5.805], [10.296, 10.442, 9.087], [7.893, 3.363, 9.487], [1.89, 0.965, 11.996], [9.07, 2.097, 11.578], [8.821, 9.131, 5.728], [3.919, 3.954, 6.157], [5.776, 3.847, 8.205], [0.394, 7.495, 6.06], [2.238, 0.575, 7.413], [6.264, 9.827, 5.545], [5.706, 0.203, 11.212], [7.304, 8.705, 6.173], [3.053, 1.816, 11.282], [0.9, 6.128, 9.319], [9.877, 7.357, 12.92], [8.763, 0.529, 9.465], [6.466, 5.468, 10.37], [3.597, 7.923, 10.961], [2.609, 4.849, 11.104], [7.601, 5.665, 6.255], [6.919, 4.729, 9.009], [9.202, 1.254, 12.943], [3.703, 7.553, 13.65], [7.612, 5.646, 7.878], [3.825, 5.454, 10.186], [9.173, 5.46, 5.809], [10.22, 10.507, 12.796], [2.057, 3.175, 7.796], [10.387, 9.056, 6.216], [0.567, 9.808, 10.351], [5.102, 0.3, 6.201], [7.426, 6.054, 11.541], [5.566, 8.991, 8.551], [1.304, 4.779, 10.133], [0.997, 10.123, 11.897], [8.156, 1.896, 10.213], [7.103, 7.134, 5.718], [7.072, 6.096, 13.113], [1.957, 2.213, 5.383], [9.51, 6.926, 11.413], [1.336, 4.87, 5.899], [5.65, 9.597, 10.035], [8.94, 5.373, 11.412], [2.96, 3.394, 11.709], [8.012, 7.544, 11.065], [2.91, 1.674, 9.692], [7.872, 0.579, 13.493], [5.328, 0.954, 16.914], [0.605, 3.248, 16.456], [7.97, 4.679, 20.584], [1.03, 7.559, 22.97], [4.347, 1.413, 18.78], [9.833, 7.239, 18.982], [8.03, 6.193, 24.446], [9.78, 4.894, 24.075], [4.533, 2.31, 22.973], [4.533, 6.19, 24.442], [9.986, 0.907, 20.426], [1.043, 4.803, 20.264], [0.832, 3.487, 18.663], [6.41, 7.846, 16.495], [6.278, 10.143, 24.072], [6.283, 4.897, 24.073], [2.738, 9.75, 18.584], [8.081, 8.389, 19.242], [6.279, 8.67, 22.68], [4.654, 7.275, 20.827], [1.03, 2.308, 22.974], [1.2, 10.127, 20.558], [1.029, 8.999, 24.495], [8.028, 0.941, 24.45], [2.789, 5.853, 20.398], [1.028, 8.506, 19.343], [9.778, 10.144, 24.073], [2.781, 3.42, 22.689], [9.781, 3.42, 22.687], [8.027, 9.0, 24.492], [4.534, 3.75, 24.5], [5.852, 0.512, 15.082], [1.024, 7.244, 20.92], [4.49, 4.799, 20.322], [4.498, 2.211, 20.892], [4.527, 0.941, 24.445], [9.78, 8.67, 22.683], [2.78, 8.671, 22.683], [8.218, 8.892, 17.253], [8.03, 7.558, 22.968], [2.812, 0.88, 20.246], [0.524, 9.28, 17.497], [4.529, 7.559, 22.968], [2.782, 4.894, 24.075], [9.451, 9.691, 19.709], [1.031, 6.189, 24.444], [5.348, 9.496, 17.483], [6.269, 5.777, 20.338], [6.309, 7.193, 18.637], [9.773, 1.994, 18.727], [9.718, 5.795, 20.364], [1.111, 2.188, 20.748], [8.031, 3.751, 24.5], [6.573, 9.537, 19.891], [9.778, 6.141, 22.488], [4.821, 3.075, 17.112], [8.03, 2.308, 22.975], [4.314, 10.062, 20.614], [1.03, 3.748, 24.503], [2.773, 0.892, 22.489], [7.984, 7.193, 20.856], [2.78, 6.143, 22.489], [9.776, 0.892, 22.49], [4.55, 8.622, 19.246], [4.53, 8.998, 24.496], [6.278, 0.892, 22.489], [6.059, 0.884, 20.317], [2.811, 7.333, 19.043], [1.027, 0.94, 24.447], [6.282, 6.142, 22.485], [6.283, 3.421, 22.686], [2.779, 10.146, 24.073], [7.989, 1.843, 20.737], [9.63, 9.637, 16.422], [1.912, 10.76, 17.199], [0.531, 0.659, 16.118], [2.392, 5.421, 15.178], [3.248, 6.995, 15.264], [9.538, 4.461, 18.732], [3.293, 0.599, 16.345], [1.043, 5.505, 17.516], [9.599, 2.124, 15.899], [8.022, 3.125, 18.878], [7.002, 8.703, 14.679], [6.239, 4.117, 18.919], [2.288, 8.104, 15.883], [1.752, 1.53, 18.348], [2.918, 3.916, 18.721], [10.088, 5.626, 15.103], [8.666, 0.631, 16.078], [0.87, 4.979, 15.97], [9.72, 8.638, 15.159], [4.67, 6.917, 16.228], [5.923, 9.834, 12.565], [9.645, 2.298, 14.168], [8.557, 6.886, 14.321], [6.811, 1.492, 18.394], [4.535, 3.299, 18.75], [7.636, 6.446, 15.977]]}, "run_times": ["melt and quench of 2 cells with the learned potential PET-MAD, 64 runs (171 atoms): 2,137 to 6,844 s each on 4 vCPUs (AMD EPYC, Intel Xeon).", "r²SCAN relaxation, 128 runs (171 atoms): 112 to 1,856 s each on 16 vCPUs (AMD EPYC, Intel Xeon).", "HSE06 single point, 4 runs (171 atoms): 634 to 1,281 s each on 16 vCPUs (AMD EPYC, Intel Xeon)."]}